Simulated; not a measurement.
{"formula": "Ba3Sc4O9", "space_group": "R-3", "property": "Seebeck coefficient against doping and temperature", "of": {"carriers": "holes"}, "method": {"name": "Boltzmann equation at a constant relaxation time, on r²SCAN's bands with spin–orbit coupling", "program": "The DFT code and BoltzTraP2 26.3.1", "known_error": "In our only tests with gaps over 1 eV in r²SCAN, on three oxides and TiCoSb, whose gaps reach 2.2 eV, it fell short of all 14 measured coefficients, typically by a third."}, "notes": ["BoltzTraP2 interpolated the bands from 160 k-points that symmetry leaves distinct, and misses further points near the edges by about 3 meV.", "Each mass is that of one parabolic band with as many holes and the same conductivity or Seebeck coefficient.", "The values without an axis are for grains of all orientations side by side.", "While one sign of carrier conducts, the coefficient depends on how the relaxation time changes with energy, and not on its length. The second set of values has scattering in proportion to the density of states, which in doped crystals missed measurements by more, nearly always falling short, and sometimes had the wrong sign.", "Doping only moves the Fermi level in the static crystal's bands, which is crude at 10²¹ per cm³. Phonon drag and polarons are left out, and whether the crystal can be so doped or so heated isn't calculated.", "The remaining notes are on the crystal's structure and ground state.", "The gap in r²SCAN is typically 20 to 30% too narrow, by our tests."], "caution": "Some of these results are doubtful; see the notes after them.", "values": {"net_doping_per_cm3": [1e+18, 1e+19, 1e+20, 1e+21], "seebeck_coefficient_microvolt_per_K": {"300 K": [581, 385, 208, 116], "600 K": [745, 547, 354, 188], "900 K": [821, 623, 426, 239]}, "seebeck_coefficient_with_scattering_by_density_of_states_microvolt_per_K": {"300 K": [493, 296, 110, -4], "600 K": [617, 419, 224, 60], "900 K": [700, 501, 305, 123]}, "seebeck_coefficient_by_axis_microvolt_per_K": {"a": {"300 K": [582, 386, 209, 112], "600 K": [742, 544, 352, 185], "900 K": [817, 619, 422, 235]}, "c": {"300 K": [576, 380, 207, 136], "600 K": [760, 563, 371, 206], "900 K": [842, 644, 447, 260]}}, "conductivity_over_relaxation_time_1e18_per_ohm_m_s": {"300 K": [0.016, 0.16, 1.4, 9.3], "600 K": [0.0093, 0.093, 0.9, 7.4], "900 K": [0.0064, 0.064, 0.63, 5.7]}, "conductivity_over_relaxation_time_by_axis_1e18_per_ohm_m_s": {"a": {"300 K": [0.021, 0.21, 1.9, 12], "600 K": [0.012, 0.12, 1.2, 9.6], "900 K": [0.0083, 0.082, 0.81, 7.3]}, "c": {"300 K": [0.0059, 0.058, 0.52, 3.6], "600 K": [0.0036, 0.036, 0.35, 3.1], "900 K": [0.0027, 0.027, 0.27, 2.5]}}, "fermi_level_below_the_valence_band_top_eV": {"300 K": [-0.11, -0.05, 0.02, 0.12], "600 K": [-0.3, -0.18, -0.06, 0.07], "900 K": [-0.54, -0.36, -0.18, 0.01]}, "conductivity_mass_in_electron_masses": {"300 K": [1.8, 1.8, 2.0, 3.0], "600 K": [3.0, 3.0, 3.1, 3.8], "900 K": [4.4, 4.4, 4.5, 4.9]}, "seebeck_mass_in_electron_masses": {"300 K": [2.0, 2.0, 2.2, 4.3], "600 K": [3.5, 3.5, 3.6, 4.3], "900 K": [4.2, 4.2, 4.2, 4.4]}, "highest_power_factor_over_relaxation_time_1e10_W_per_m_K2_s": {"300 K": 12, "600 K": 26, "900 K": 33}, "doping_at_that_power_factor_per_cm3": {"300 K": 1e+21, "600 K": 1e+21, "900 K": 1e+21}, "seebeck_coefficient_at_that_power_factor_microvolt_per_K": {"300 K": 116, "600 K": 188, "900 K": 239}, "gap_of_these_bands_eV": 4.1}, "structure": {"cell": {"a": 5.791, "c": 23.806}, "sites": [["Ba", "3a", 0, 0, 0], ["Ba", "6c", 0, 0, 0.4213], ["Sc", "6c", 0, 0, 0.1577], ["Sc", "6c", 0, 0, 0.2821], ["O", "9e", 0.5, 0, 0], ["O", "18f", 0.011, 0.4824, 0.4438]], "relaxed_in": "r²SCAN", "starting_structure": "a guess, made by putting other elements into another crystal's structure, and relaxing or resizing it with learned potentials"}, "ground_state": {"method": "r²SCAN", "program": "dft", "energy_above_hull_meV_per_atom": 0, "magnetic_order": "none"}, "notes_on_the_results": {"notes": ["The bands have a gap of 4.10 eV, against a gap of 4.10 eV without spin–orbit coupling.", "Within 0.3 eV of their top, the valence bands have maxima at the zone-boundary point k = (0, 0, 1.5) (one valley), at Γ (one valley, 0.09 eV lower), at Γ (one valley, 0.12 eV lower), at Γ (one valley, 0.18 eV lower) and further off at other points. Here k is in the reciprocal axes of the conventional cell. Valleys with a barrier of under 15 meV between them count as one.", "The highest power factor is sought among the dopings of 10¹⁷ to 10²¹ per cm³ that give the coefficient the carriers' own sign, and leave the Fermi level within 0.5 eV of the gap. At 300, 600 and 900 K it is still rising at one of those limits."]}, "run_times": {"this_property": ["r²SCAN+SOC single point with band energies, 3 runs (16 atoms, 49 k-points): from 7 s (bands at 3 k-points) to 47 s (bands at 158 k-points) on 16 vCPUs (AMD EPYC), summing to 69 s.", "BoltzTraP2, band interpolation and Boltzmann transport (16 atoms, 17 bands, 160 irreducible k-points): 8 s on 4 vCPUs (AMD EPYC).", "BoltzTraP2, band interpolation and search for valleys (16 atoms, 17 bands, 160 irreducible k-points): 4 s on 4 vCPUs (AMD EPYC).", "Together these used 19 vCPU-minutes."]}}